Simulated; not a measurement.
{"formula": "TiSi2", "space_group": "Fddd", "property": "the formation energy and the cohesive energy", "method": {"name": "the RPA on formation and cohesion, starting from the crystal as relaxed in r²SCAN", "program": "VASP 6.6.1", "as_run": ["VASP calculated the energy by the RPA, with exact exchange, on r²SCAN's orbitals, for the structure that r²SCAN relaxed, and moved no atom."], "by_quantity": ["formation energy: RPA; from hcp Ti", "cohesive energy: RPA"], "in_general": "Exact exchange plus correlation in the random-phase approximation (RPA), on r²SCAN's orbitals, for the relaxed crystal, its elements and most free atoms, without vibrations. It takes metals and magnets. In our tests it missed 41 measured formation enthalpies by 0.05 eV per atom on average, and r²SCAN by 0.07. Twelve light insulators' cohesive energies were 0.1 to 0.4 eV per atom below the measurements in Goldzak et al. (2022). VASP gives the exchange and correlation energies. In a second check, our DFT code repeats them for the crystal and most elements, but no free atom. Our own scripts combine and extrapolate runs with several cutoffs, k-meshes, boxes and frozen cores.", "caveats": ["The error is judged from the changes with the k-mesh and from tests against a second program. The cohesive energy's error also has an allowance for the free atoms, which is largest, and partly a guess, for an open d shell. Both errors leave out the RPA's own error.", "The RPA's orbitals, r²SCAN's and not PBEsol's, were chosen here partly because they matched measured energies and volumes slightly better, in tests that may have included this crystal."]}, "notes": ["VASP calculated the energy by the RPA, with exact exchange, on r²SCAN's orbitals, for the structure that r²SCAN relaxed, and moved no atom.", "The error is judged from the changes with the k-mesh and from tests against a second program. The cohesive energy's error also has an allowance for the free atoms, which is largest, and partly a guess, for an open d shell. Both errors leave out the RPA's own error. Between two forms of one formula the elements cancel, which usually leaves an error of 0.01 to 0.025 eV per atom. The calculations went as far as 125 k-points for TiSi₂."], "structure": {"origin_choice": 2, "cell": {"a": 4.777, "b": 8.228, "c": 8.523}, "sites": [["Ti", "8a", 0.125, 0.125, 0.125], ["Si", "16f", 0.125, 0.4624, 0.125]], "relaxed_in": "r²SCAN", "starting_structure": "a measured one from the Crystallography Open Database"}, "values": {"formation_energy_by_the_RPA_in_eV_per_atom": "-0.46 (from hcp Ti)", "cohesive_energy_by_the_RPA_in_eV_per_atom": 4.97}, "notes_on_the_results": {"notes": ["Formation energy by the RPA: −0.46 ± 0.03 eV per atom, from hcp Ti (space group P6_3/mmc) and Si (space group Fd-3m), whose energies were found beforehand. Solid Ti and Si are as r²SCAN+rVV10 relaxed them.", "r²SCAN itself gives a formation energy of −0.524 eV per atom, from ω-Ti (space group P6/mmm, lower in r²SCAN than its usual form). From the RPA's forms of the elements it would give about −0.53.", "Cohesive energy by the RPA: 4.97 ± 0.21 eV per atom, from free atoms, without zero-point motion. For comparison, it gives 4.6 ± 0.6 for hcp Ti and 4.46 for Si, in eV per atom.", "r²SCAN itself gives a cohesive energy of 5.20 eV per atom. On the same structure as the RPA, exact exchange alone gives 1.2 eV per atom."], "on_the_method": {"uncertainty_of_the_calculation": {"formation energy": "0.03 eV per atom", "cohesive energy": "0.21 eV per atom"}}}, "run_times": {"this_calculation": ["Choice of k-meshes: 1 s on 4 vCPUs (Intel Xeon).", "VASP, r²SCAN ground state (6 atoms, 12×12×12 k-mesh): 3.7 min on 16 vCPUs (Intel Xeon).", "VASP, RPA@r²SCAN total energy with its ground state (6 atoms, 16 k-points, 460 eV cutoff, all bands, 307 eV response cutoff): 14 min on 32 vCPUs (AMD EPYC).", "VASP, EXX@r²SCAN energy with its ground state, 2 runs (6 atoms, 3×3×3 k-mesh): 35 to 43 s each on 16 vCPUs (AMD EPYC).", "VASP, RPA@r²SCAN total energy at reduced cutoffs with its ground state (6 atoms, 16 k-points, 380 eV cutoff, bands to 220 eV, 150 eV response cutoff): 2.7 min on 16 vCPUs (AMD EPYC).", "VASP, RPA@r²SCAN total energy at reduced cutoffs with its ground state, 2 runs (6 atoms, 380 eV cutoff, bands to 220 eV, 150 eV response cutoff): 4.3 min (54 k-points) and 25 min (5×5×5 k-mesh) on 32 vCPUs (AMD EPYC).", "Together these used 25 vCPU-hours."]}}